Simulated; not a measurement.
{"formula": "ZnBeSe2", "space_group": "I-42d", "property": "Seebeck coefficient against doping and temperature", "of": {"carriers": "holes"}, "method": {"name": "Boltzmann equation at a constant relaxation time, on r²SCAN's bands with spin–orbit coupling", "program": "The DFT code and BoltzTraP2 26.3.1"}, "notes": ["BoltzTraP2 interpolated the bands from 177 k-points that symmetry leaves distinct, and misses further points near the edges by about 1 meV.", "Each mass is that of one parabolic band with as many holes and the same conductivity or Seebeck coefficient.", "The values without an axis are for grains of all orientations side by side.", "While one sign of carrier conducts, the coefficient depends on how the relaxation time changes with energy, and not on its length. The second set of values has scattering in proportion to the density of states, which in doped crystals missed measurements by more, nearly always falling short, and sometimes had the wrong sign.", "Doping only moves the Fermi level in the static crystal's bands, which is crude at 10²¹ per cm³. Phonon drag and polarons are left out, and whether the crystal can be so doped or so heated isn't calculated.", "The remaining notes are on the crystal's structure and ground state.", "The gap in r²SCAN is typically 20 to 30% too narrow, by our tests."], "caution": "Some of these results are doubtful; see the notes after them.", "values": {"net_doping_per_cm3": [1e+18, 1e+19, 1e+20, 1e+21], "seebeck_coefficient_microvolt_per_K": {"300 K": [498, 304, 133, 46], "600 K": [605, 408, 221, 90], "900 K": [673, 475, 284, 130]}, "seebeck_coefficient_with_scattering_by_density_of_states_microvolt_per_K": {"300 K": [421, 233, 83, 18], "600 K": [529, 333, 152, 39], "900 K": [591, 394, 205, 63]}, "seebeck_coefficient_by_axis_microvolt_per_K": {"a": {"300 K": [499, 304, 133, 46], "600 K": [604, 407, 220, 89], "900 K": [672, 475, 283, 129]}, "c": {"300 K": [497, 304, 134, 46], "600 K": [605, 408, 222, 91], "900 K": [674, 476, 285, 131]}}, "conductivity_over_relaxation_time_1e18_per_ohm_m_s": {"300 K": [0.043, 0.43, 4.1, 33], "600 K": [0.039, 0.39, 3.8, 32], "900 K": [0.036, 0.36, 3.5, 32]}, "conductivity_over_relaxation_time_by_axis_1e18_per_ohm_m_s": {"a": {"300 K": [0.043, 0.43, 4.1, 33], "600 K": [0.039, 0.39, 3.8, 32], "900 K": [0.036, 0.36, 3.5, 31]}, "c": {"300 K": [0.043, 0.42, 4.1, 33], "600 K": [0.039, 0.39, 3.8, 33], "900 K": [0.036, 0.36, 3.6, 32]}}, "fermi_level_below_the_valence_band_top_eV": {"300 K": [-0.08, -0.02, 0.07, 0.28], "600 K": [-0.22, -0.1, 0.03, 0.26], "900 K": [-0.39, -0.21, -0.02, 0.24]}, "conductivity_mass_in_electron_masses": {"300 K": [0.66, 0.66, 0.69, 0.86], "600 K": [0.72, 0.72, 0.75, 0.87], "900 K": [0.78, 0.78, 0.8, 0.89]}, "seebeck_mass_in_electron_masses": {"300 K": [1.0, 1.1, 1.1, 1.5], "600 K": [1.2, 1.2, 1.2, 1.6], "900 K": [1.3, 1.3, 1.4, 1.7]}, "highest_power_factor_over_relaxation_time_1e10_W_per_m_K2_s": {"300 K": 7.3, "600 K": 26, "900 K": 53}, "doping_at_that_power_factor_per_cm3": {"300 K": 1e+20, "600 K": 1e+21, "900 K": 1e+21}, "seebeck_coefficient_at_that_power_factor_microvolt_per_K": {"300 K": 118, "600 K": 90, "900 K": 130}, "with_a_coefficient_of_at_least_100_microvolt_per_K": {"highest_power_factor_over_relaxation_time_1e10_W_per_m_K2_s": {"600 K": 26}, "doping_at_that_power_factor_per_cm3": {"600 K": 8e+20}, "seebeck_coefficient_at_that_power_factor_microvolt_per_K": {"600 K": 100}}, "gap_of_these_bands_eV": 3.03}, "structure": {"cell": {"a": 5.434, "c": 10.711}, "sites": [["Zn", "4a", 0, 0, 0], ["Be", "4b", 0, 0, 0.5], ["Se", "8d", 0.2815, 0.25, 0.125]], "relaxed_in": "r²SCAN", "starting_structure": "a calculated one, made by putting other elements into a structure from the Materials Project or the Crystallography Open Database and relaxing it with the learned potential PET-OMat"}, "ground_state": {"method": "r²SCAN", "program": "dft", "energy_above_hull_meV_per_atom": 10, "magnetic_order": "none"}, "notes_on_the_results": {"notes": ["The bands have a gap of 3.03 eV, against a gap of 3.15 eV without spin–orbit coupling.", "Within 0.3 eV of their top, the valence bands have maxima at Γ (one valley) and at Γ (one valley, 0.02 eV lower).", "The highest power factor is sought among the dopings of 10¹⁷ to 10²¹ per cm³ that give the coefficient the carriers' own sign, and leave the Fermi level within 0.5 eV of the gap. At 600 and 900 K it is still rising at one of those limits. At 600 K its coefficient is under 100 μV/K in size, so the carriers' own conduction of heat would leave a poor thermoelectric."], "on_the_method": {"known_error": "In our only tests with gaps over 1 eV in r²SCAN, on three oxides and TiCoSb, whose gaps reach 2.2 eV, it fell short of all 14 measured coefficients, typically by a third."}}, "run_times": {"this_property": ["r²SCAN+SOC single point with band energies, 3 runs (8 atoms, 75 k-points): from 18 s (bands at 30 k-points) to 26 s (bands at 100 k-points) on 16 vCPUs, summing to 68 s.", "BoltzTraP2, band interpolation and Boltzmann transport (8 atoms, 18 bands, 177 irreducible k-points): 9 s on 4 vCPUs (AMD EPYC).", "BoltzTraP2, band interpolation and search for valleys (8 atoms, 18 bands, 177 irreducible k-points): 5 s on 4 vCPUs (AMD EPYC).", "Together these used 19 vCPU-minutes."]}}